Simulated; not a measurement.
{"formula": "CaScBi", "space_group": "I4/mmm", "property": "optical response and colour of a metal", "method": {"name": "r²SCAN+rVV10", "program": "dft", "known_error": "In our tests on 21 metals, its reflectance near 633 nm missed the measured one by 4 percentage points in the median, but by 19 to 28 in copper, TiN and AuAl₂, and in an earlier test by 38 in VN."}, "notes": ["The spectrum is that of independent particles, without local fields or spin–orbit coupling. The free electrons' damping isn't calculated, but taken as 0.1 eV. The transitions between bands are smeared by 0.1 eV, and their lifetimes, which would smooth peaks and dips, are left out.", "A reflectance is a flat surface's at normal incidence, and the colour is that of its mirror reflection in daylight. They and ε are means over polarisations. The film is free-standing and has that mean ε, and the sunlight is AM1.5G. The sphere is far smaller than the wavelength, and a value for a range is a mean over photon energy. The dip is the lowest clear local minimum from 390 to 750 nm, and its place is only rough.", "These are the figures of the magnetic order that is given, and can change much with that order. The plasma energy and colour can be far off if the moments are false.", "The lowest plasmon is taken as the first energy at which ε₁ rises through zero with an ε₂ under 2, or under 5 if that zero is sharp. The strongest peak of energy loss can lie far higher. Over 8 eV ε₁ often grazes zero, so the plasmon can be many eV wide, and another zero could have counted. Its energy hasn't been tested against measurement.", "The remaining notes are on the crystal's structure and ground state.", "r²SCAN+rVV10 can give a metal moments that are too large, or that the real one lacks, and can choose the wrong order."], "caution": "The crystal's structure or ground state is in some doubt; see the notes after the results.", "structure": {"cell": {"a": 4.569, "c": 16.435}, "sites": [["Ca", "4e", 0, 0, 0.17], ["Sc", "4c", 0, 0.5, 0], ["Bi", "4e", 0, 0, 0.3692]], "relaxed_in": "r²SCAN+rVV10", "starting_structure": "a calculated one from the Alexandria database"}, "values": {"unscreened_plasma_energy_of_free_electrons_eV": 2.27, "least_unscreened_plasma_energy_over_polarisations_eV": 1.06, "polarisation_of_plasmon_and_onset": "across c", "lowest_plasmon_eV": 12.71, "interband_onset_eV": null, "reflectance_percent": {"450 nm": 41, "550 nm": 36, "633 nm": 30, "650 nm": 28}, "permittivity_at_633_nm": {"ε1": 9.9, "ε2": 4.7}, "dip_in_reflectance": {"wavelength_nm": 670, "reflectance_percent": 27}, "interband_ε2": {"0.5 eV": 9.1, "0.75 eV": 7.2, "1 eV": 8.0, "1.25 eV": 8.3, "1.5 eV": 7.9, "2 eV": 4.9, "3 eV": 14, "5 eV": 9.0}, "colour_CIELAB": {"L*": 66, "a*": -5, "b*": -7, "C*": 8}, "sunlight_absorbed_by_an_opaque_piece_percent": 64, "daylight_through_a_10_nm_film_percent": 43, "width_of_hyperbolic_range_eV": 0.08, "absorption_of_a_small_sphere_in_water_um2_per_um3": {"400 to 700 nm": 9.0, "700 to 1350 nm": 6.3}, "mean_interband_ε2_from_800_to_2500_nm": 7.9}, "ground_state": {"method": "r²SCAN+rVV10", "program": "dft", "energy_above_hull_meV_per_atom": 0, "magnetic_order": "ferromagnetic", "kind_of_order_is_decided_in_this_method": false}, "notes_on_the_results": {"notes": ["The free electrons' plasma energy is 2.27 eV (2.7 across c and 1.1 along c). The plasmon is given for light polarised across c, where the crystal conducts best. That polarisation's ε₁ first rises through zero at 0.73 eV, but with an ε₂ of 9.8 that is too damped to count as a plasmon. The lowest zero that is sharp, or has little loss, is the plasmon at 12.71 eV.", "Up to 8 eV, the mean ε₂ of the transitions between bands has local peaks of 8.4 at 1.3 eV and 14 at 3.1 eV. For light polarised across c, the ε₂ of the transitions between bands is already over 1 at 0.3 eV, the lowest energy that is looked at, so no onset is given. A clear window, in which it stays under 1 just above the plasmon, is looked for only where the plasmon lies under 5 eV.", "Between 0.5 and 5 eV, a small sphere of it in water absorbs with its most prominent peak at 1.68 eV, where its cross-section for each volume is 8.0 μm² per μm³ and ε is 6.3 + 6.5i for the polarisation that absorbs most. By 5 eV that cross-section has risen further, to 56. The sphere's plasmon needs ε₁ near −3.5 and a small ε₂.", "From 0.32 eV to 0.40 eV the crystal is hyperbolic: ε₁ is negative for one polarisation and positive for another, and in both larger in size than ε₂. The loss matters least at 0.35 eV, where ε is −33 + 23i across c and 7.5 + 4.8i along c. Its lower end is set by the positive ε₁, and just beyond it ε is 5.1 + 6.1i along c. Its upper end is set by the negative ε₁, and just beyond it ε is −20 + 20i across c.", "The remaining notes are on the crystal's structure and ground state.", "The magnetic order is undecided, since the lowest states are too close to rank with confidence."]}, "run_times": {"this_property": ["r²SCAN+rVV10 single point with independent-particle optics (6 atoms, 512 k-points, 68 empty bands, k·p interpolation between the k-points, spin-polarised): 23 min on 4 vCPUs (AMD EPYC)."]}}